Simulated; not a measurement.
{"formula": "La5Cu2In", "space_group": "I4/mcm", "property": "magnetic ground state among collinear orders", "method": {"name": "r²SCAN", "program": "dft", "known_error": "On metals with no moment on V to Ni or in an f shell in our tests, it told rightly whether a magnet has a net moment or is an antiferromagnet in 4 of 7, gave moments to 7 of 18 that have no magnetic order, and made weak magnets' moments several times too large. Its competing phases and elements may have used any of our builds. Put on one zero, their energies agreed within 0.13 meV per atom in nine of ten, but about one magnetic run in fifty ended in another state."}, "notes": ["The moments are spins alone, and a site's is that within a sphere whose radius is about 0.4 of its atom's shortest bond.", "A label such as La1 counts that element's sites, in the structure's order.", "The polarisation is averaged over about 0.1 eV."], "caution": "Some of these results are doubtful; see the notes after them.", "structure": {"cell": {"a": 8.349, "c": 13.588}, "sites": [["La", "4c", 0, 0, 0], ["La", "16l", 0.1559, 0.6559, 0.1424], ["Cu", "8h", 0.3745, 0.8745, 0], ["In", "4a", 0, 0, 0.25]], "relaxed_in": "r²SCAN", "starting_structure": "a calculated one from the Alexandria database"}, "values": {"magnetic_order": "ferromagnetic", "kind_of_order_is_decided_in_this_method": false, "net_moment_μB_per_formula_unit": 0.76, "magnetisation_T": 0.037, "site_moments_μB": {"La1": -0.03, "La2": 0.07}, "spin_polarisation_at_fermi_level_percent": 0, "list_of_orders": [{"order": "parallel spins", "energy_meV_per_magnetic_atom": 0}, {"order": "no moments", "energy_meV_per_magnetic_atom": 6.3}]}, "ground_state": {"method": "r²SCAN", "program": "dft", "energy_above_hull_meV_per_atom": 33}, "notes_on_the_results": {"notes": ["By their coarse meshes of k-points, the list's energies can be several meV off.", "The magnetic order is undecided, since a rougher run with opposed spins, which are slight within the atomic spheres, ended near or below parallel spins and wasn't followed up. The values are for the lowest of the other states. DFT often gives a metal weak moments that the real one lacks, so this one's may not be real.", "No state is clearly lower than this one, of those found from seven collinear starts. The list's distances and energies, per magnetic atom, are from rougher runs with fewer k-points, on the structure relaxed from parallel spins. With the full k-points, and relaxed only where that promised a gain, the best other state lies 5.4 meV per magnetic atom higher. One rougher run, whose opposed spins are slight within the atomic spheres, ended 2.7 meV per magnetic atom above parallel spins, and isn't counted among the other states. So parallel spins may lead by less or not at all. The atoms that count as magnetic here are 4/5 of the La."]}}